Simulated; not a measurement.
{"material": "amorphous Ge₄₀As₂₁Te₃₉", "nominal_atomic_percent": {"As": 21.0, "Ge": 40.0, "Te": 39.0}, "how_its_cells_were_made": "A learned potential (a NEP) cooled 6 melts of about 100 atoms (starting temperature 1200 K) at 0.7 K/ps, under 0.3 GPa, and another, PET-MAD, annealed them. VASP, in r²SCAN+rVV10 without spin, then relaxed each glass's atoms and volume at 0 K. The melts were cooled under a load, which was chosen to bring six trial glasses near their measured densities. So fast a quench leaves more disorder than a real glass has, and the composition may really crystallise or unmix.", "cell": "Number 5 of 6. One cell's values scatter about the glass's.", "atoms_in_the_cell": {"As": 20, "Ge": 39, "Te": 38}, "structure": {"method": "A learned potential's quench, last relaxed in r²SCAN+rVV10 by our DFT code.", "cubic_cell_side_angstrom": 14.249, "positions_angstrom": {"As": [[12.11, 10.64, 4.33], [8.18, 4.63, 0.85], [12.16, 2.58, 9.47], [1.52, 10.48, 12.68], [7.49, 9.81, 1.46], [11.58, 10.04, 0.56], [14.01, 13.34, 0.26], [10.11, 13.86, 10.04], [8.59, 1.61, 4.81], [7.95, 12.63, 9.49], [10.72, 12.25, 1.22], [0.19, 11.2, 1.44], [11.16, 3.03, 11.69], [5.21, 3.69, 7.77], [14.0, 12.15, 3.66], [2.24, 14.18, 10.93], [8.24, 12.73, 12.61], [10.65, 13.15, 12.34], [8.39, 6.6, 11.78], [10.19, 4.87, 6.57]], "Ge": [[10.29, 12.14, 3.62], [2.96, 3.56, 13.94], [13.96, 3.67, 1.5], [5.06, 0.72, 12.27], [6.18, 6.6, 12.96], [2.77, 3.46, 7.5], [13.78, 11.88, 12.48], [7.8, 9.69, 9.08], [2.97, 11.86, 11.28], [13.97, 9.15, 8.62], [1.75, 7.13, 0.86], [12.85, 0.36, 2.4], [12.42, 5.83, 2.16], [12.27, 1.14, 12.97], [5.43, 9.15, 9.84], [2.62, 11.38, 0.67], [3.16, 6.52, 11.05], [13.36, 4.74, 9.05], [9.64, 1.01, 6.92], [10.79, 0.36, 3.97], [10.08, 3.1, 8.22], [6.23, 0.49, 4.94], [10.86, 7.69, 7.78], [8.0, 11.15, 3.53], [6.04, 4.26, 5.47], [9.78, 4.73, 2.78], [8.36, 11.94, 0.65], [11.55, 10.71, 12.29], [9.22, 1.66, 11.11], [1.53, 11.1, 5.04], [8.48, 4.09, 4.88], [4.49, 10.2, 3.86], [7.67, 7.71, 5.32], [5.29, 1.25, 7.21], [13.76, 5.26, 6.65], [1.71, 0.27, 13.41], [9.42, 6.46, 14.02], [12.25, 11.71, 6.56], [9.57, 8.59, 1.04]], "Te": [[4.7, 8.7, 12.38], [10.28, 7.4, 3.32], [1.58, 4.11, 9.82], [7.89, 3.28, 9.6], [13.15, 7.79, 6.23], [1.01, 6.6, 12.65], [3.44, 12.67, 4.32], [2.54, 4.85, 1.92], [5.03, 6.76, 8.8], [12.14, 0.14, 6.35], [4.76, 4.47, 12.05], [3.35, 10.53, 9.04], [7.8, 7.07, 8.05], [6.72, 10.27, 5.67], [0.5, 11.7, 7.39], [11.45, 10.37, 8.74], [5.11, 12.28, 12.75], [8.45, 12.93, 6.97], [3.64, 8.87, 1.35], [2.65, 0.89, 7.11], [12.16, 6.84, 10.04], [6.23, 6.32, 1.31], [7.73, 0.99, 13.25], [6.84, 13.24, 2.35], [5.72, 14.11, 9.47], [8.76, 9.15, 11.56], [2.74, 8.84, 5.41], [0.46, 2.61, 13.11], [14.0, 13.65, 10.5], [14.21, 7.82, 2.57], [0.5, 1.92, 3.35], [11.39, 2.21, 1.01], [1.89, 5.11, 5.7], [11.96, 6.11, 13.76], [5.08, 2.6, 3.72], [12.18, 3.73, 5.23], [3.7, 1.16, 0.67], [5.25, 6.66, 4.82]]}}, "density": {"method": "The volume that VASP's r²SCAN+rVV10 gave after the learned potential's quench.", "known_error": "It was about 4% under the measured density in 32 chalcogenide glasses and films.", "g_per_cm3": 5.27}, "thermal_conductivity": {"method": "Calculated by the harmonic theory of Allen and Feldman, in r²SCAN+rVV10 without spin, by our plane-wave PAW DFT code. That relaxed the cell's atoms again at its volume, to 0.003 eV/Å, and found its force constants by perturbation theory, at 300 eV and Γ. They were interpolated to 4×4×4 wavevectors. The long-ranged forces of the Born charges are left out in this cell, where the filled and empty levels at that k-point, which may be a defect's, lie within 0.5 eV, and the levels there are smeared by 0.05 eV. A mode's diffusivity sums its couplings to the others by the heat flux, and we gave that sum's delta function a Gaussian's standard deviation of 0.38 meV, which is four spacings of the lower half of the modes. The modes have Bose–Einstein statistics, and the structure is frozen at every temperature. Anharmonicity, the long free paths of sound waves, any electrons' heat and a film's interfaces are left out.", "known_error": "It usually reads low, and it failed its check on changes. For about 35 chalcogenide glasses and films at room temperature, it gave a median of about 0.75 of the measured value, and 0.6 to 1.15 for eight in ten. Most bulk selenides read about 0.7, as did Ge₂Sb₂Te₅, the best-measured film, while one laboratory's films and two Te-rich glasses mostly read high. It followed the changes among bulk Ge–Ga–Se glasses, but among like tellurides it did worse than assuming none. Other temperatures are unchecked, and many such glasses soften or crystallise below 600 K.", "at_300_k_w_per_m_k": 0.156, "along_x_y_and_z_at_300_k_w_per_m_k": [0.172, 0.149, 0.146], "by_temperature_w_per_m_k": {"100 K": 0.143, "150 K": 0.15, "200 K": 0.153, "250 K": 0.155, "300 K": 0.156, "400 K": 0.156, "500 K": 0.157, "600 K": 0.157}}, "run_times": ["r²SCAN+rVV10 relaxation, perturbation theory and Allen–Feldman sums in our DFT code (97 atoms): 812 s on 16 vCPUs (AMD EPYC)."]}